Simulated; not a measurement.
{"formula": "MgIn14Sn", "space_group": "Amm2", "property": "relaxed structure and formation energy", "method": {"name": "r²SCAN", "program": "dft", "known_error": "On alloys and other crystals with few anions or none in our tests, it missed measured formation enthalpies by 0.05 eV per atom and volumes by 1.5% on average. Its competing phases and elements may have used any of our builds. Put on one zero, their energies agreed within 0.13 meV per atom in nine of ten, but about one magnetic run in fifty ended in another state."}, "notes": ["A learned potential took the relaxation's first steps, and DFT finished it. No distortion of lower symmetry was looked for, except any that an order of spins or orbitals brings, so the crystal may be unstable against one.", "The hull is built from a list of measured and predicted phases of these elements, in the same method. Most of those were relaxed by a learned potential and then loosely by DFT, which in a few left the potential's cell as it was.", "The states at the Fermi level are averaged over about 0.1 eV.", "A label such as In1 counts that element's sites, in the structure's order.", "The formation energy is relative to hcp Mg, tetragonal In and grey Sn.", "r²SCAN puts grey tin, the reference for Sn, about 0.1 eV per atom too far below white tin, the metal (against the real difference in Mehl et al., arXiv:2010.07168). So a metal's formation energy can be about 0.1 eV too high for each Sn atom, as our fit to measured intermetallics also finds, with a wide scatter. That changes its energy above the hull only where elemental Sn is a competing phase."], "values": {"formation_energy_eV_per_atom": 0.002, "energy_above_hull_meV_per_atom": 44, "cohesive_energy_eV_per_atom": 2.41, "band_gap_eV": 0.0, "states_at_fermi_level_per_eV_per_atom": 0.41, "unenhanced_sommerfeld_coefficient_mJ_per_K2_per_mol_of_atoms": 0.96, "density_g_per_cm3": 7.0, "volume_Å3_per_atom": 25.95, "magnetic_order": "none", "formation_energy_with_spin_orbit_eV_per_atom": 0.002, "band_gap_with_spin_orbit_eV": 0.0, "states_at_fermi_level_with_spin_orbit_per_eV_per_atom": 0.41, "dimensions_of_bonding": 3, "is_polar": true, "nearest_neighbours_Å": {"In–Sn": 3.23, "In–In": 3.25, "Mg–Sn": 3.28}, "neighbours": {"Mg": "2 Sn at 3.28 Å and 10 In at 3.28 to 3.33 Å [anticuboctahedron]", "In1, In2 and In6": "12 In at 3.25 to 3.41 Å [anticuboctahedron]", "In3": "11 In at 3.28 to 3.38 Å and 1 Mg at 3.29 Å [cuboctahedron]", "In4": "11 In at 3.28 to 3.40 Å and 1 Sn at 3.35 Å [cuboctahedron]", "In5": "2 Sn at 3.23 and 3.41 Å, 8 In (4 at 3.28, 2 at 3.31 and 2 at 3.40 Å) and 2 Mg at 3.31 and 3.33 Å", "In7": "10 In at 3.28 to 3.41 Å, 1 Mg at 3.28 Å and 1 Sn at 3.32 Å [cuboctahedron]", "Sn": "10 In at 3.23 to 3.41 Å and 2 Mg at 3.28 Å [anticuboctahedron]"}, "lowest_mixture_of_other_formulas": [{"formula": "In", "space_group": "Cmce", "share_of_atoms": 0.875, "formation_energy_eV_per_atom": -0.019, "lies_below_the_elements_reference": true, "structure_is_by_analogy": true}, {"formula": "Mg2Sn", "space_group": "Fm-3m", "share_of_atoms": 0.094, "formation_energy_eV_per_atom": -0.26, "structure_is_from": "the Materials Project"}, {"formula": "Sn", "share_of_atoms": 0.031}], "energy_above_that_mixture_meV_per_atom": 44}, "structure": {"cell": {"a": 10.976, "b": 6.558, "c": 11.539}, "sites": [["Mg", "2a", 0, 0, 0], ["In", "2b", 0.5, 0, 0.1663], ["In", "2b", 0.5, 0, 0.6705], ["In", "4c", 0.2454, 0, 0.836], ["In", "4c", 0.2567, 0, 0.3328], ["In", "4d", 0, 0.2497, 0.2493], ["In", "4e", 0.5, 0.2477, 0.9215], ["In", "8f", 0.2435, 0.2499, 0.0845], ["Sn", "2a", 0, 0, 0.4903]], "relaxed_in": "r²SCAN", "before_relaxation": {"source": "a calculated one from the Alexandria database", "space_group": "Amm2", "cell": {"a": 11.08, "b": 6.688, "c": 11.526}, "sites": [["Mg", "2a", 0, 0, 0], ["In", "2b", 0.5, 0, 0.1611], ["In", "2b", 0.5, 0, 0.6626], ["In", "4c", 0.2457, 0, 0.8327], ["In", "4c", 0.2527, 0, 0.3308], ["In", "4d", 0, 0.2496, 0.2491], ["In", "4e", 0.5, 0.2476, 0.9122], ["In", "8f", 0.247, 0.2488, 0.0817], ["Sn", "2a", 0, 0, 0.4967]]}}, "notes_on_the_results": {"notes": ["The values with spin–orbit coupling rest on a further run, with no atom moved. All the others leave it out. The coupling's change in the states at the Fermi level is only rough, above all near a band's edge, since its tetrahedra aren't corrected for the bands' curvature.", "Another structure of this formula, one from Alexandria in space group Amm2 too, with much the same sites, lies 8 meV per atom above the crystal.", "No moments survive from a start with parallel spins."]}, "run_times": {"relaxation_and_ground_state": ["The learned potential PET-MAD, first guess at the structure, which DFT may not use (16 atoms): 13 s on 4 vCPUs (AMD EPYC).", "r²SCAN single point, 2 runs (16 atoms): 25 s (108 k-points, light settings) and 38 s (24 k-points, spin-polarised) on 4 vCPUs (AMD EPYC).", "r²SCAN single point, 2 runs (16 atoms): 18 s (108 k-points, spin-polarised, light settings) and 38 s (600 k-points) on 16 vCPUs (AMD EPYC).", "r²SCAN relaxation, 2 runs (16 atoms): 48 s (108 k-points, 12 steps) and 1.9 min (600 k-points, 7 steps) on 16 vCPUs (AMD EPYC).", "r²SCAN single point with band energies (16 atoms, 108 k-points, bands at 98 k-points): 25 s on 16 vCPUs (AMD EPYC).", "r²SCAN single point with density of states (16 atoms, 75 k-points, 600-point k-mesh for the density of states): 24 s on 16 vCPUs (AMD EPYC).", "r²SCAN+SOC single point with density of states (16 atoms, 75 k-points, 600-point k-mesh for the density of states): 1.8 min on 16 vCPUs (AMD EPYC).", "Together these used 1.7 vCPU-hours."]}}